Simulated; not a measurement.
{"formula": "Ba6AlSb2", "space_group": "P-62m", "property": "orbital make-up of the electronic states", "method": {"name": "r²SCAN+rVV10, with Löwdin's projections of the states", "program": "our DFT code", "known_error": "In our tests on 61 crystals, our DFT code and VASP agreed within 0.05 eV on a centre and 1 point on a share nine times in ten, but another choice of orbitals often changes a share by 10 to 60% of itself, and typically moves a centre by 0.1 eV, or by 0.3 for an early metal's d and 0.7 for a metal's p."}, "notes": ["Our DFT code projects the states on free atoms' orbitals, made orthogonal by Löwdin's method, and our own script averages over energy, so counts and shares are approximate.", "A shell's centre is the mean energy of the middle 80% of its filled states, over all its element's atoms, and its marks are the means around their 10% and 90% points. Its count includes its share of the bonds, so a formally empty shell has one too.", "Energies are from the Fermi level, and states are counted down to −17 eV. A shell may have gaps between its marks, so its centre is a mean and needn't be a level. Weight in a distant band can pull a mark far out, and the centre too.", "Densities of states are of both spins, and are converged to about 5%, except beside narrow peaks and in dips. Those at the Fermi level are averaged over about 0.1 eV, so beside a steep edge they take in its tail.", "The rest of the states lies in shells that aren't named, such as most elements' outer s, or in no orbital, as between the atoms. Most metals' empty p shells aren't projected on, so their neighbours' counts and shares take in part of that weight.", "The empty d shell of Ba is projected on for the shares, and not for the counts.", "The d shell of Ba is wide enough to take in part of the neighbours' states, so its weight at the Fermi level can be too high.", "These states are calculated without spin–orbit coupling, which would split Ba 5p and Sb 5p."], "caution": "The crystal's structure or ground state is in some doubt; see the notes after the results.", "structure": {"cell": {"a": 9.116, "c": 5.307}, "sites": [["Ba", "3f", 0.4222, 0, 0], ["Ba", "3g", 0.7451, 0, 0.5], ["Al", "1a", 0, 0, 0], ["Sb", "2d", "1/3", "2/3", 0.5]], "relaxed_in": "r²SCAN+rVV10", "starting_structure": "a calculated one from the Alexandria database"}, "values": {"filled_shells": {"Ba 5p": {"electrons_per_atom": 6.0, "centre_eV": -14.68, "lower_mark_eV": -15.1, "upper_mark_eV": -14.2}, "Al 3p": {"electrons_per_atom": 3.5, "centre_eV": -0.9, "lower_mark_eV": -3.0, "upper_mark_eV": -0.6}, "Sb 5s": {"electrons_per_atom": 1.8, "centre_eV": -9.12, "lower_mark_eV": -9.3, "upper_mark_eV": -9.0}, "Sb 5p": {"electrons_per_atom": 4.9, "centre_eV": -2.39, "lower_mark_eV": -2.9, "upper_mark_eV": -1.8}}, "states_at_the_fermi_level_per_eV_per_atom": 0.58, "mean_states_per_eV_per_atom_in_ranges_from_the_fermi_level": {"−1.5 to 0 eV": 0.51, "−0.3 to 0 eV": 0.33, "0 to 0.3 eV": 0.98, "0 to 1.5 eV": 1.07}, "shares_at_the_fermi_level_percent": {"Ba 5d": 76, "Al 3p": 6, "Sb 5p": 3, "the rest": 15}, "states_at_the_fermi_level_per_eV_per_atom_of_its_element": {"Ba 5d": 0.66, "Al 3p": 0.32, "Sb 5s": 0.005, "Sb 5p": 0.071}}, "ground_state": {"method": "r²SCAN+rVV10", "program": "our DFT code", "energy_above_hull_meV_per_atom": 28, "magnetic_order": "ferromagnetic", "kind_of_order_is_decided_in_this_method": false}, "notes_on_the_results": {"notes": ["Within 1.5 eV of the Fermi level the density of states, per eV and atom and averaged over about 0.1 eV, is highest (1.97) at +0.55 eV. It stays above half of that from +0.18 to +0.83 eV. Within 1.5 eV of the Fermi level it is lowest (0.12) at −0.35 eV.", "The remaining notes are on the crystal's structure and ground state.", "The magnetic order is undecided, since no order with opposed spins was tried. DFT often gives a metal weak moments that the real one lacks, so this one's may not be real."]}, "run_times": {"this_property": ["Our DFT code, r²SCAN+rVV10 single point with density of states, 2 runs (9 atoms, 175 k-points, 1,053-point k-mesh for the density of states, spin-polarised): 89 s to 1.7 min each on 16 vCPUs (AMD EPYC).", "Of these, the runs added for the analysis of the shells (methods run: r²SCAN+rVV10) used 27 vCPU-minutes.", "Of these, the runs added for the analysis of the Fermi level (methods run: r²SCAN+rVV10) used 24 vCPU-minutes.", "A calculation may also rest on runs that weren't added for it."]}}